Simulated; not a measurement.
{"formula": "SrAg2AlSe4", "space_group": "I222", "property": "optical response and colour of a metal", "method": {"name": "r²SCAN+rVV10", "program": "dft", "known_error": "In our tests on 21 metals, its reflectance near 633 nm missed the measured one by 4 percentage points in the median, but by 19 to 28 in copper, TiN and AuAl₂, and in an earlier test by 38 in VN."}, "notes": ["The spectrum is that of independent particles, without local fields or spin–orbit coupling. The free electrons' damping isn't calculated, but taken as 0.1 eV. The transitions between bands are smeared by 0.1 eV, and their lifetimes, which would smooth peaks and dips, are left out.", "A reflectance is a flat surface's at normal incidence, and the colour is that of its mirror reflection in daylight. They and ε are means over polarisations. The film is free-standing and has that mean ε, and the sunlight is AM1.5G. The sphere is far smaller than the wavelength, and a value for a range is a mean over photon energy. The dip is the lowest clear local minimum from 390 to 750 nm, and its place is only rough.", "r²SCAN+rVV10 puts the filled d bands of Ag too high, so any transitions from them begin too low, in a true metal by some tenths of an eV.", "The lowest plasmon is taken as the first energy at which ε₁ rises through zero with an ε₂ under 2, or under 5 if that zero is sharp. The strongest peak of energy loss can lie far higher. Over 8 eV ε₁ often grazes zero, so the plasmon can be many eV wide, and another zero could have counted. Its energy hasn't been tested against measurement."], "values": {"unscreened_plasma_energy_of_free_electrons_eV": 2.15, "least_unscreened_plasma_energy_over_polarisations_eV": 1.91, "polarisation_of_plasmon_and_onset": "along a", "lowest_plasmon_eV": 15.06, "interband_onset_eV": null, "reflectance_percent": {"450 nm": 24, "550 nm": 18, "633 nm": 16, "650 nm": 16}, "permittivity_at_633_nm": {"ε1": 4.5, "ε2": 2.0}, "dip_in_reflectance": {"wavelength_nm": 640, "reflectance_percent": 16}, "interband_ε2": {"0.5 eV": 10, "0.75 eV": 8.3, "1 eV": 5.2, "1.25 eV": 3.9, "1.5 eV": 2.6, "2 eV": 2.0, "3 eV": 3.8, "5 eV": 7.0}, "colour_CIELAB": {"L*": 49, "a*": 3, "b*": -11, "C*": 11}, "sunlight_absorbed_by_an_opaque_piece_percent": 76, "daylight_through_a_10_nm_film_percent": 78, "width_of_hyperbolic_range_eV": 0.0, "absorption_of_a_small_sphere_in_water_um2_per_um3": {"400 to 700 nm": 6.8, "700 to 1350 nm": 8.5}, "mean_interband_ε2_from_800_to_2500_nm": 5.8}, "structure": {"cell": {"a": 7.033, "b": 7.08, "c": 7.778}, "sites": [["Ag", "4i", 0, 0, 0.3052], ["Sr", "2b", 0.5, 0, 0], ["Al", "2d", 0, 0.5, 0], ["Se", "8k", 0.1975, 0.2988, 0.169]], "relaxed_in": "r²SCAN+rVV10", "starting_structure": "a calculated one from the Alexandria database"}, "ground_state": {"method": "r²SCAN+rVV10", "program": "dft", "energy_above_hull_meV_per_atom": 27, "magnetic_order": "none"}, "notes_on_the_results": {"notes": ["The free electrons' plasma energy is 2.15 eV (2.4 along a, 2.1 along b and 1.9 along c). The plasmon is given for light polarised along a, where the crystal conducts best. That polarisation's ε₁ first rises through zero at 1.00 eV, but with an ε₂ of 4.4 that is too damped to count as a plasmon. With such a loss a zero counts only if its width is under a fifth of its energy, and this one's width is 0.59 eV. The lowest zero that is sharp, or has little loss, is the plasmon at 15.06 eV.", "Up to 8 eV, the mean ε₂ of the transitions between bands has local peaks of 10 at 0.5 eV, 4.2 at 2.9 eV, 8.6 at 5.2 eV and 8.2 at 6.0 eV. For light polarised along a, the ε₂ of the transitions between bands is already over 1 at 0.3 eV, the lowest energy that is looked at, so no onset is given. A clear window, in which it stays under 1 just above the plasmon, is looked for only where the plasmon lies under 5 eV.", "At 633 nm, depending on the polarisation, it reflects 21% along a, 12% along b and 16% along c, a contrast of 9 points.", "Between 0.5 and 5 eV, a small sphere of it in water absorbs with its most prominent peak at 0.87 eV, where its cross-section for each volume is 12 μm² per μm³ and ε is −2.9 + 5.5i for the polarisation that absorbs most. By 5 eV that cross-section has risen further, to 30. The sphere's plasmon needs ε₁ near −3.5 and a small ε₂.", "From 6.32 eV to 7.57 eV, ε₁ is negative for one polarisation and positive for another, and that is the widest of several such stretches. But to count as hyperbolic it has to be larger in size than ε₂ in both, and no such range is 0.05 eV wide. Within that stretch it comes nearest at 7.00 eV, where ε is −0.84 + 6.4i along a, −0.88 + 5.8i along b and 1.1 + 7.1i along c."]}, "run_times": {"this_property": ["r²SCAN+rVV10 single point with independent-particle optics (8 atoms, 288 k-points, 144-point k-mesh for the optics, 118 bands, k·p interpolation between the k-points): 72 s on 4 vCPUs (AMD EPYC)."]}}